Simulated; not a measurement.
{"formula": "RhTiF6", "space_group": "P-1", "property": "magnetic ground state among collinear orders", "method": {"name": "r²SCAN+U (U = 1.4 eV on Ti)", "program": "dft", "known_error": "On oxides and halides with a U in our tests, it told rightly whether a magnet has a net moment or is an antiferromagnet in 158 of 184, missed measured ordered moments by 0.3 μB on average, and gave an order to 10 of 11 that really have none. Its competing phases and elements may have used any of our builds. Put on one zero, their energies agreed within 0.13 meV per atom in nine of ten, but about one magnetic run in fifty ended in another state."}, "notes": ["The moments are spins alone, and a site's is that within a sphere whose radius is about 0.4 of its atom's shortest bond. That holds only a third to three quarters of a 4d or 5d ion's spin.", "A label such as F3 counts that element's sites, in the structure's order."], "caution": "Some of these results are doubtful; see the notes after them.", "values": {"magnetic_order": "antiferromagnetic", "kind_of_order_is_decided_in_this_method": true, "net_moment_μB_per_formula_unit": 0.0, "site_moments_μB": {"Rh": [0.69, -0.69], "F3": [0.03, -0.03]}, "list_of_orders": [{"order": "the ground state's order (spins opposed in all of the Rh–Rh pairs at 5.02 Å, none at 5.14 Å, all at 5.18 Å and none at 5.43 Å)", "energy_meV_per_magnetic_atom": -3.9}, {"order": "spins opposed in none of the Rh–Rh pairs at 5.02 Å, all at 5.14 Å, all at 5.18 Å and all at 5.43 Å", "energy_meV_per_magnetic_atom": -3.7}, {"order": "spins opposed in none of the Rh–Rh pairs at 5.02 Å, none at 5.14 Å, none at 5.18 Å and all at 5.43 Å", "energy_meV_per_magnetic_atom": -3.4}, {"order": "spins opposed in all of the Rh–Rh pairs at 5.02 Å, all at 5.14 Å, none at 5.18 Å and none at 5.43 Å", "energy_meV_per_magnetic_atom": -3.3}, {"order": "parallel spins", "energy_meV_per_magnetic_atom": 0}]}, "structure": {"cell": {"a": 5.018, "b": 5.139, "c": 5.425, "alpha": 63.25, "beta": 89.66, "gamma": 61.3}, "sites": [["Rh", "1a", 0, 0, 0], ["Ti", "1f", 0.5, 0, 0.5], ["F", "2i", 0.1335, 0.134, 0.254], ["F", "2i", 0.2525, 0.1405, 0.7342], ["F", "2i", 0.4251, 0.437, 0.28]], "relaxed_in": "r²SCAN+U (U = 1.4 eV on Ti)", "starting_structure": "a calculated one from the Alexandria database"}, "ground_state": {"method": "r²SCAN+U", "program": "dft", "energy_above_hull_meV_per_atom": 65}, "notes_on_the_results": {"notes": ["By their coarse meshes of k-points, the list's energies can be several meV off.", "Spins are opposed in all of the Rh–Rh pairs at 5.02 Å and in none at 5.14 Å. The spins form alternating (100) layers, 4.2 Å apart.", "This is the lowest state found from nine collinear starts. The list's distances and energies, per Rh, are from rougher runs with fewer k-points, on the structure relaxed from parallel spins. With the full k-points, and relaxed only where that promised a gain, this state lies 3.9 meV per Rh below parallel spins. Relaxing this order promised next to no gain, so its structure is the one to which the parallel start relaxed. The list leaves out further states, from −1.4 up.", "The crystal has moments on Rh, which has no U, and in our tests on such compounds the gap in r²SCAN+U was typically a third of HSE06's.", "The ground state leaves out spin–orbit coupling, which is strong on Rh, and can change or remove the moments, and with them the order and any gap."]}}